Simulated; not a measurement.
{"material": "amorphous Si₂N₂O", "defect": "interstitial F", "method": "These results are calculated by density functional theory, in the hybrid HSE06 unless a key names another functional. The film is modelled by 6 periodic cells, with no surface, which were chosen from 32 for a low energy, a wide gap and few dangling bonds. First the learned potential PET-MAD-S 1.6 quenched 1 from the melt at about 60 K/ps, with springs to keep hot anions from pairing; learned NEP potentials quenched 5 from the melt at about 4 K/ps and a chosen density, with springs against gas molecules, and the learned PET-MAD-S 1.6 annealed those. r²SCAN then aged each by keeping whichever of over 100 local disturbances lowered it, and r²SCAN+rVV10 relaxed it to zero stress. Plain r²SCAN then relaxed its atoms once more. Each site is a random hollow of a cell. The film only relaxes about the defect, and isn't melted or annealed with it, so an impurity that was there during growth may be bonded otherwise. The search can move the defect by a bond or more, and to another place at each charge. Our plane-wave PAW DFT code relaxed each charge at fixed volume and spin, first in r²SCAN (500 eV) from distorted starts and from the neighbouring charges' structures, and then in HSE06 (450 eV) from the best of those, at the k-point (¼, ¼, ¼), with Γ too for the band edges. Spin–orbit coupling and zero-point motion are left out. Charged cells have Kumagai and Oba's correction, and vertical levels that of Gake et al., both in our own code, with the film's dielectric constants from perturbation theory in r²SCAN, at Γ in one to three of its cells.", "known_error": "In our tests, mostly on vacancies, H and main-group guests in oxides and nitrides, a site's thermodynamic level in HSE06 moved by 0.05 eV in VASP at the same structures (root mean square), by 0.2 in a cell four times as large, and by 0.2 with 60% more starts, which moved a mean of six sites by 0.1. Most hardly moved, and a few by 1 eV or more. Those starts moved HSE06's vertical levels by 0.4 eV, and formation energies in both HSE06 and r²SCAN by 0.2, apart from two sites in Si₃N₄. Where we compared them, HSE06's gaps of such cells lay from about 1.5 eV under measured ones (SiO₂ and AlN) to about 1 over (Nb₂O₅), so whether a level near an edge is in a real film's gap isn't settled.", "check_against_measurements": "We found no measured level of an identified defect in an amorphous nitride. In HSE06, eleven vertical levels in amorphous oxides were 0.9 eV from measured absorption, photoemission and detrapping energies (root mean square), which misses our bar of 0.6, though an absorption also has the attraction that these leave out. The error in a change was 1.2 eV, against 2.1 for predicting none. HSE06's thermodynamic levels in two silicate glasses failed against redox potentials in melts: under 80% of pairs were in order, and changes were worse than predicting none. A melt compensates each charge and these cells don't, and the errors follow the defect's charge, by about 1 eV for each unit.", "definitions": "A level is the Fermi level at which two relaxed charges are equal in energy, whatever barrier lies between them. A vertical level keeps the atoms of its first charge, and has no attraction between electron and hole. Each method's edges are its own highest filled and lowest empty levels of the same cell with nothing added. They can be tail states, and they and the film's own traps can lie on the miscoordinated atoms that a fast quench leaves. U is the level at which a charge gains an electron less that at which it loses one. It is given only at sites where every carrier is on or beside the defect, so its mean needn't be the difference of the mean levels. A carrier counts as spread if under about half of it lies in a sphere of 15 atoms' volume. So small a cell can't hold a shallow, hydrogen-like state. A state with no unpaired electron is spin-restricted. Each method has its own state of each charge, which is the lowest that it found, except that one with a spread carrier has to be 0.7 eV lower to count, and one with a carrier trapped elsewhere 0.5 eV. Charges that weren't tried can be lower, as the film itself can trap further carriers. A bond is any contact within 0.45 Å of the covalent radii's sum that no third atom bridges at over 80°. Formation energies have the Fermi level at the method's own valence edge, and exchange atoms with F₂ molecules. They leave out what the glass itself gained, where undoing the defect shows a gain. An atom's spin or share is that in its Voronoi cell.", "charges_tried": ["0", "−1"], "site": "3 of 6", "place_angstrom": [5.44, 0.35, 2.03], "the_host_cells_atoms_by_number_of_bonds_in_r2scan": {"N": {"2": 1, "3": 42, "4": 1}, "O": {"2": 22}, "Si": {"4": 44}}, "structure_before_relaxing_made_from_the_r2scan_host": {"lattice_angstrom": [[10.882, 0.043, 0.028], [0.043, 10.531, -0.112], [0.028, -0.112, 10.928]], "positions_angstrom": {"N1": [3.54, 1.75, 7.59], "N2": [4.37, 1.35, 4.31], "N3": [6.91, 5.54, 5.62], "N4": [8.77, 7.48, 9.7], "N5": [7.25, 0.51, 3.97], "N6": [9.35, 7.92, 1.51], "N7": [2.83, 6.59, 3.69], "N8": [6.58, 8.0, 3.61], "N9": [4.87, 3.47, 5.88], "N10": [1.33, 0.74, 10.61], "N11": [2.66, 8.43, 6.0], "N12": [3.5, 10.51, 1.54], "N13": [9.22, 5.3, 0.28], "N14": [0.47, 10.29, 5.78], "N15": [8.69, 10.05, 10.65], "N16": [6.85, 6.48, 1.31], "N17": [10.92, 7.11, 3.71], "N18": [3.89, 5.09, 1.37], "N19": [2.04, 6.16, 10.32], "N20": [1.95, 9.88, 8.11], "N21": [6.34, 1.31, 6.62], "N22": [5.47, 5.63, 9.98], "N23": [1.88, 7.98, 1.6], "N24": [10.77, 5.55, 8.6], "N25": [2.93, 4.0, 3.85], "N26": [4.69, 7.68, 1.34], "N27": [8.09, 1.67, 8.77], "N28": [4.8, 7.43, 5.56], "N29": [6.72, 2.89, 4.08], "N30": [7.58, 9.65, 8.17], "N31": [2.05, 2.85, 5.73], "N32": [10.25, -0.04, 8.55], "N33": [5.35, 5.42, 3.75], "N34": [8.02, 5.11, 8.52], "N35": [9.54, 5.86, 6.01], "N36": [0.86, 2.49, 1.92], "N37": [0.3, 8.65, 10.29], "N38": [3.69, 9.12, 3.49], "N39": [1.55, 3.73, 10.6], "N40": [7.3, 3.44, 10.73], "N41": [10.88, 4.27, 4.09], "N42": [4.73, 9.72, 7.41], "N43": [5.84, 3.13, 8.7], "N44": [8.96, 3.05, 2.29], "O45": [6.29, 0.71, 10.39], "O46": [0.34, 7.77, 7.07], "O47": [1.95, 0.72, 3.89], "O48": [6.03, 8.27, 9.91], "O49": [2.86, 8.91, 10.51], "O50": [10.34, 1.63, 4.09], "O51": [3.95, 7.26, 8.25], "O52": [1.28, 5.48, 6.0], "O53": [9.19, 1.22, 6.46], "O54": [0.64, 2.01, 7.7], "O55": [7.22, 1.41, 1.57], "O56": [8.78, 5.78, 3.1], "O57": [8.95, 8.87, 4.18], "O58": [8.04, 3.49, 6.53], "O59": [10.03, 2.57, 10.71], "O60": [1.28, 5.42, 1.89], "O61": [6.84, 9.31, 5.75], "O62": [6.55, 7.17, 7.9], "O63": [6.74, 9.43, 1.44], "O64": [3.84, 0.51, 9.84], "O65": [0.08, 9.72, 2.98], "O66": [2.2, 4.15, 8.12], "Si67": [9.97, 5.73, 4.25], "Si68": [1.35, 4.88, 9.32], "Si69": [1.69, 7.78, 10.83], "Si70": [1.44, 6.79, 2.74], "Si71": [4.1, 8.18, 6.9], "Si72": [7.39, 8.16, 8.93], "Si73": [6.05, 1.45, 4.75], "Si74": [6.26, 7.97, 1.94], "Si75": [8.14, 5.13, 6.73], "Si76": [8.88, 3.58, 0.58], "Si77": [2.27, 5.05, 0.65], "Si78": [10.57, 2.9, 3.01], "Si79": [2.83, 0.15, 0.1], "Si80": [5.19, 6.1, 0.76], "Si81": [2.08, 2.7, 7.38], "Si82": [3.43, 8.73, 1.81], "Si83": [6.05, 4.27, 4.82], "Si84": [6.04, 6.73, 4.68], "Si85": [7.97, 2.02, 7.12], "Si86": [0.76, 10.09, 9.39], "Si87": [3.78, 5.25, 3.12], "Si88": [1.28, 9.05, 6.69], "Si89": [0.08, 6.16, 6.92], "Si90": [3.43, 7.88, 4.6], "Si91": [3.47, 0.17, 8.29], "Si92": [5.33, 7.04, 9.05], "Si93": [7.73, 2.02, 2.98], "Si94": [10.62, 0.82, 7.11], "Si95": [6.78, 2.12, 9.77], "Si96": [1.5, 4.24, 4.89], "Si97": [6.36, 10.09, 7.05], "Si98": [6.67, 4.49, 9.46], "Si99": [7.17, 0.12, 0.64], "Si100": [3.39, 0.25, 3.37], "Si101": [0.43, 0.3, 4.22], "Si102": [3.54, 2.79, 4.89], "Si103": [10.03, 8.44, 3.06], "Si104": [8.55, 6.32, 1.54], "Si105": [0.7, 2.42, 0.31], "Si106": [5.05, 2.54, 7.3], "Si107": [9.27, 5.8, 9.52], "Si108": [8.68, 0.1, 9.11], "Si109": [9.56, 8.53, 10.86], "Si110": [7.42, 9.37, 4.25], "F111": [5.44, 0.35, 2.03]}}, "gap_in_hse06_ev": 4.23, "gap_in_r2scan_ev": 3.28, "levels": [{"charges": "0/−1", "above_valence_edge_in_hse06_ev": 0.81, "below_conduction_edge_in_hse06_ev": 3.42, "above_valence_edge_in_r2scan_ev": 0.21, "notes_on_hse06": ["Here a carrier lies mainly on the film's atoms beyond the defect's first neighbours at charge 0, in a trap that the film has anyway or that the defect made."]}], "states_in_hse06": [{"charge": "0", "unpaired_electrons": 1, "carriers": "some trapped elsewhere in the film", "lowest_of_the_charges_tried_at_fermi_levels": "below 0.81 eV", "formation_energy_in_hse06_ev": -2.94, "formation_energy_in_r2scan_ev": -3.22, "bonds_of_the_added_F": "Si at 1.60 Å", "atoms_with_most_spin": [{"atom": "N36", "spin": 0.84, "from_the_added_atom_angstrom": 3.0, "bonds": "Si at 1.71, Si at 1.72 Å"}], "unpaired_electrons_tried_in_either_method": [1], "starts": {"HSE06": 2, "r²SCAN": 22}, "largest_force_ev_per_angstrom": 0.022, "relaxed_positions_of_atoms_that_moved_over_0.15_angstrom": {"O49": [3.01, 8.71, 10.69], "Si79": [3.02, 0.88, 0.23], "Si82": [3.36, 8.8, 1.53], "F111": [3.5, 2.37, 0.55]}}, {"charge": "−1", "unpaired_electrons": 0, "lowest_of_the_charges_tried_at_fermi_levels": "above 0.81 eV", "formation_energy_in_hse06_ev": -2.13, "formation_energy_in_r2scan_ev": -3.01, "correction_included_in_hse06_ev": 0.19, "bonds_of_the_added_F": "Si at 1.60 Å", "unpaired_electrons_tried_in_either_method": [0], "starts": {"HSE06": 1, "r²SCAN": 12}, "largest_force_ev_per_angstrom": 0.011, "relaxed_positions_of_atoms_that_moved_over_0.15_angstrom": {"N10": [1.4, 0.9, 10.55], "O49": [3.03, 8.69, 10.67], "O64": [3.89, 0.35, 9.83], "Si79": [3.02, 0.9, 0.21], "Si82": [3.36, 8.81, 1.51], "F111": [3.56, 2.37, 0.5]}}]}